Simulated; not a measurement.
{"formula": "Sc4BiSbTe2", "space_group": "P2/m", "property": "electric field gradients and quadrupole couplings", "method": {"name": "r²SCAN+rVV10", "program": "dft", "known_error": "In our tests on 74 crystals, 83 quadrupole couplings of various elements lay typically 10% from the measured ones, and within 25% four times in five, though small ones can be far off."}, "notes": ["Spin–orbit coupling is left out, which can move the gradients at and beside Bi, Sb and Te. In our tests it moved some heavy elements' by next to nothing, and Bi's in Bi₂Se₃ by over half."], "caution": "Some of these results are doubtful; see the notes after them.", "structure": {"cell": {"a": 7.216, "b": 4.165, "c": 7.226, "beta": 109.43}, "sites": [["Sc", "2m", 0.2404, 0, 0.7415], ["Sc", "2n", 0.2442, 0.5, 0.2534], ["Bi", "1a", 0, 0, 0], ["Sb", "1f", 0, 0.5, 0.5], ["Te", "1e", 0.5, 0.5, 0], ["Te", "1g", 0.5, 0, 0.5]], "relaxed_in": "r²SCAN+rVV10", "starting_structure": "a calculated one from the Alexandria database"}, "values": {"sites": null}, "ground_state": {"method": "r²SCAN+rVV10", "program": "dft", "energy_above_hull_meV_per_atom": 38, "magnetic_order": "none"}, "notes_on_the_results": {"notes": ["The gradients are for atoms at rest. Vzz is the tensor's principal value of largest size, in 10²¹ V/m², and η its asymmetry. C_Q is the size of eQVzz/h, for ²⁰⁹Bi, which has spin 9/2 and Q = −422 mb (arXiv:2503.19488). A site's number counts its element's sites in the structure's order. None is given as a value, since a gradient at Bi didn't settle.", "The gradient at Bi didn't settle, since its Vzz of about +0.60 changes by 0.23 on a coarser mesh of k-points.", "Vzz at other sites: Sc1 +0.14, Sc2 −0.14, Sb +0.58, Te1 +1.09 (with η = 0.85, so of unsure sign), Te2 +0.83.", "At another element's site that isn't called unsure, a coarser mesh of k-points may change the gradient by up to a quarter, or by 0.04 × 10²¹ V/m² where it is small."]}, "run_times": {"this_property": ["r²SCAN+rVV10 single point with electric field gradients, 2 runs (8 atoms, 800 eV cutoff): 59 s (972 k-points) and 87 s (1,920 k-points) on 16 vCPUs (AMD EPYC)."]}}